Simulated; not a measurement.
{"formula": "TeO3", "space_group": "Pnma", "property": "infrared spectrum", "method": {"name": "r²SCAN, from the harmonic vibrations at Γ and the Born charges", "program": "dft", "known_error": "In our tests of r²SCAN on 200 measured infrared and Raman lines of 41 crystals, half of the frequencies were within 1.6% and nine in ten within 7%, soft ones worst, but no intensity was compared with a measurement."}, "notes": ["By symmetry, the optical modes are 5Ag + 4B1g + 5B2g + 4B3g, seen in Raman spectra alone; 7B1u + 6B2u + 7B3u, seen in infrared spectra alone; and 7Au, seen in neither.", "Only a few kinds of bond are examined in naming a mode's motion, so it may also stretch others.", "The lines are at their harmonic, transverse frequencies. Stability away from Γ wasn't calculated. Intensities are areas, averaged over directions and for a mole of the formula as it's written. A relative one has the largest as 100, and is null where symmetry forbids the line. Brackets give the direction of the field that is absorbed. Only the main shares of the kinetic energy are given.", "The values leave out spin–orbit coupling.", "The remaining notes are on the crystal's structure and ground state.", "The gap in r²SCAN is typically 20 to 30% too narrow, by our tests."], "caution": "Some of these results are doubtful; see the notes after them.", "structure": {"cell": {"a": 5.201, "b": 7.252, "c": 5.006}, "sites": [["Te", "4a", 0, 0, 0], ["O", "4c", 0.0255, 0.25, 0.1231], ["O", "8d", 0.1907, 0.0608, 0.6848]], "relaxed_in": "r²SCAN", "starting_structure": "a calculated one from the Materials Project"}, "values": {"infrared_active_lines": 20, "strongest_line_cm-1": 753, "its_intensity_km_per_mol": 768, "total_intensity_km_per_mol": 3582, "highest_polar_longitudinal_frequency_cm-1": 889, "lines": [{"frequency_cm-1": 87, "symmetry": "B2u (∥ b)", "relative_intensity": 0, "raman_active": false, "kinetic_energy": "Te 79%, O 21%"}, {"frequency_cm-1": 94, "symmetry": "Au", "relative_intensity": null, "raman_active": false, "kinetic_energy": "Te 78%, O 22%"}, {"frequency_cm-1": 130, "symmetry": "Au", "relative_intensity": null, "raman_active": false, "kinetic_energy": "Te 94%"}, {"frequency_cm-1": 210, "symmetry": "Ag", "relative_intensity": null, "raman_active": true, "kinetic_energy": "O 100%"}, {"frequency_cm-1": 219, "symmetry": "Au", "relative_intensity": null, "raman_active": false, "kinetic_energy": "O 88%"}, {"frequency_cm-1": 222, "symmetry": "B3u (∥ a)", "relative_intensity": 6, "raman_active": false, "kinetic_energy": "O 91%"}, {"frequency_cm-1": 223, "symmetry": "B1g", "relative_intensity": null, "raman_active": true, "kinetic_energy": "O 100%"}, {"frequency_cm-1": 229, "symmetry": "B2g", "relative_intensity": null, "raman_active": true, "kinetic_energy": "O 100%"}, {"frequency_cm-1": 233, "symmetry": "B2u (∥ b)", "relative_intensity": 30, "raman_active": false, "kinetic_energy": "O 80%, Te 20%"}, {"frequency_cm-1": 246, "symmetry": "B3u (∥ a)", "relative_intensity": 27, "raman_active": false, "kinetic_energy": "Te 51%, O 49%"}, {"frequency_cm-1": 252, "symmetry": "B1u (∥ c)", "relative_intensity": 27, "raman_active": false, "kinetic_energy": "O 55%, Te 45%"}, {"frequency_cm-1": 253, "symmetry": "Ag", "relative_intensity": null, "raman_active": true, "kinetic_energy": "O 100%"}, {"frequency_cm-1": 265, "symmetry": "B1u (∥ c)", "relative_intensity": 3, "raman_active": false, "kinetic_energy": "O 76%, Te 24%"}, {"frequency_cm-1": 265, "symmetry": "B2u (∥ b)", "relative_intensity": 14, "raman_active": false, "kinetic_energy": "Te 70%, O 30%"}, {"frequency_cm-1": 277, "symmetry": "B3u (∥ a)", "relative_intensity": 7, "raman_active": false, "kinetic_energy": "Te 69%, O 31%"}, {"frequency_cm-1": 289, "symmetry": "B1u (∥ c)", "relative_intensity": 5, "raman_active": false, "kinetic_energy": "Te 63%, O 37%"}, {"frequency_cm-1": 296, "symmetry": "Au", "relative_intensity": null, "raman_active": false, "kinetic_energy": "Te 62%, O 38%"}, {"frequency_cm-1": 302, "symmetry": "B3g", "relative_intensity": null, "raman_active": true, "kinetic_energy": "O 100%"}, {"frequency_cm-1": 304, "symmetry": "B3u (∥ a)", "relative_intensity": 16, "raman_active": false, "kinetic_energy": "O 74%, Te 26%"}, {"frequency_cm-1": 322, "symmetry": "Ag", "relative_intensity": null, "raman_active": true, "kinetic_energy": "O 100%"}, {"frequency_cm-1": 345, "symmetry": "B1g", "relative_intensity": null, "raman_active": true, "kinetic_energy": "O 100%"}, {"frequency_cm-1": 349, "symmetry": "B1u (∥ c)", "relative_intensity": 0, "raman_active": false, "kinetic_energy": "O 83%, Te 17%"}, {"frequency_cm-1": 394, "symmetry": "B2g", "relative_intensity": null, "raman_active": true, "kinetic_energy": "O 100%"}, {"frequency_cm-1": 399, "symmetry": "B2g", "relative_intensity": null, "raman_active": true, "kinetic_energy": "O 100%"}, {"frequency_cm-1": 413, "symmetry": "Au", "relative_intensity": null, "raman_active": false, "kinetic_energy": "O 58%, Te 42%"}, {"frequency_cm-1": 417, "symmetry": "B1u (∥ c)", "relative_intensity": 29, "raman_active": false, "kinetic_energy": "O 60%, Te 40%"}, {"frequency_cm-1": 421, "symmetry": "B2u (∥ b)", "relative_intensity": 22, "raman_active": false, "kinetic_energy": "O 54%, Te 46%"}, {"frequency_cm-1": 453, "symmetry": "B1u (∥ c)", "relative_intensity": 3, "raman_active": false, "kinetic_energy": "O 66%, Te 34%"}, {"frequency_cm-1": 462, "symmetry": "B3g", "relative_intensity": null, "raman_active": true, "kinetic_energy": "O 100%"}, {"frequency_cm-1": 472, "symmetry": "Ag", "relative_intensity": null, "raman_active": true, "kinetic_energy": "O 100%"}, {"frequency_cm-1": 473, "symmetry": "B3u (∥ a)", "relative_intensity": 0, "raman_active": false, "kinetic_energy": "O 66%, Te 34%"}, {"frequency_cm-1": 485, "symmetry": "B2g", "relative_intensity": null, "raman_active": true, "kinetic_energy": "O 100%"}, {"frequency_cm-1": 509, "symmetry": "B3u (∥ a)", "relative_intensity": 5, "raman_active": false, "kinetic_energy": "O 67%, Te 33%"}, {"frequency_cm-1": 639, "symmetry": "B3g", "relative_intensity": null, "raman_active": true, "kinetic_energy": "O 100%", "motion": "stretches Te–O"}, {"frequency_cm-1": 648, "symmetry": "B1g", "relative_intensity": null, "raman_active": true, "kinetic_energy": "O 100%", "motion": "stretches Te–O"}, {"frequency_cm-1": 659, "symmetry": "Ag", "relative_intensity": null, "raman_active": true, "kinetic_energy": "O 100%", "motion": "stretches Te–O"}, {"frequency_cm-1": 730, "symmetry": "Au", "relative_intensity": null, "raman_active": false, "kinetic_energy": "O 94%", "motion": "stretches Te–O"}, {"frequency_cm-1": 732, "symmetry": "B2u (∥ b)", "relative_intensity": 56, "raman_active": false, "kinetic_energy": "O 94%", "motion": "stretches Te–O"}, {"frequency_cm-1": 753, "symmetry": "B3u (∥ a)", "relative_intensity": 100, "raman_active": false, "kinetic_energy": "O 94%", "motion": "stretches Te–O"}, {"frequency_cm-1": 760, "symmetry": "Au", "relative_intensity": null, "raman_active": false, "kinetic_energy": "O 94%", "motion": "stretches Te–O"}, {"frequency_cm-1": 762, "symmetry": "B2u (∥ b)", "relative_intensity": 34, "raman_active": false, "kinetic_energy": "O 95%", "motion": "stretches Te–O"}, {"frequency_cm-1": 775, "symmetry": "B1u (∥ c)", "relative_intensity": 81, "raman_active": false, "kinetic_energy": "O 95%", "motion": "stretches Te–O"}, {"frequency_cm-1": 827, "symmetry": "B1g", "relative_intensity": null, "raman_active": true, "kinetic_energy": "O 100%", "motion": "stretches Te–O"}, {"frequency_cm-1": 852, "symmetry": "B2g", "relative_intensity": null, "raman_active": true, "kinetic_energy": "O 100%", "motion": "stretches Te–O"}, {"frequency_cm-1": 860, "symmetry": "B3g", "relative_intensity": null, "raman_active": true, "kinetic_energy": "O 100%", "motion": "stretches Te–O"}]}, "ground_state": {"method": "r²SCAN", "program": "dft", "energy_above_hull_meV_per_atom": 17, "magnetic_order": "none"}, "notes_on_the_results": {"notes": ["The second strongest line, at 775 cm⁻¹, is 81% as strong as the strongest, so a small error could make them change places.", "The Born charges, as means over directions and each element's atoms, are 5.93 for Te and −1.98 for O. A line's dipole needn't follow from the mean Born charges, since their principal values run from −3.44 to −1.16 for O.", "The remaining notes are on the crystal's structure and ground state.", "The crystal lies 17 meV per atom above another structure of this formula, a measured one (COD 7035629) in space group R-3c."]}, "run_times": {"this_property": ["r²SCAN DFPT Γ-point phonons, permittivity and Born charges with their ground state (16 atoms, 90 k-points, further k-points of its own for the field's response): 66 s on 16 vCPUs (AMD EPYC)."]}}